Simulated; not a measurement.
{"formula": "Sr2PtCu3", "space_group": "Pmm2", "property": "electric field gradients and quadrupole couplings", "method": {"name": "r²SCAN", "program": "dft", "known_error": "These runs use's own PAW data, which differ from the ground state's."}, "notes": ["The gradients are for atoms at rest. Vzz is the tensor's principal value of largest size. A coupling is the size of eQVzz/h, for the isotope's tabulated quadrupole moment Q (Stone, IAEA, INDC(NDS)-0833, 2021). A site's number counts its element's sites in the structure's order.", "Spin–orbit coupling is left out, which can move the gradients at and beside Pt. In our tests it moved some heavy elements' by next to nothing, and Bi's in Bi₂Se₃ by over half.", "We haven't compared a gradient at Pt with measurement, so the known error doesn't cover it."], "structure": {"cell": {"a": 4.231, "b": 4.263, "c": 7.383}, "sites": [["Sr", "1a", 0, 0, 0], ["Sr", "1b", 0, 0.5, 0.4815], ["Pt", "1c", 0.5, 0, 0.3259], ["Cu", "1c", 0.5, 0, 0.6634], ["Cu", "1d", 0.5, 0.5, 0.1499], ["Cu", "1d", 0.5, 0.5, 0.8228]], "relaxed_in": "r²SCAN", "starting_structure": "a calculated one from the Alexandria database"}, "values": {"sites": {"Sr1": {"Vzz_1e21_V_per_m2": -4.1, "asymmetry": 0.61, "isotope": "87Sr", "quadrupole_coupling_size_MHz": 30.2, "highest_NQR_line_MHz": 4.88}, "Sr2": {"Vzz_1e21_V_per_m2": -4.35, "asymmetry": 0.68, "isotope": "87Sr", "quadrupole_coupling_size_MHz": 32.1, "highest_NQR_line_MHz": 5.14}, "Pt": {"Vzz_1e21_V_per_m2": 17.0, "asymmetry": 0.01, "Vzz_axis": "along a"}, "Cu1": {"Vzz_1e21_V_per_m2": 4.18, "asymmetry": 0.52, "isotope": "63Cu", "quadrupole_coupling_size_MHz": 22.2, "highest_NQR_line_MHz": 11.6}, "Cu2": {"Vzz_1e21_V_per_m2": 5.77, "asymmetry": 0.29, "isotope": "63Cu", "quadrupole_coupling_size_MHz": 30.7, "highest_NQR_line_MHz": 15.6}, "Cu3": {"Vzz_1e21_V_per_m2": 3.94, "asymmetry": 0.11, "isotope": "63Cu", "quadrupole_coupling_size_MHz": 21.0, "highest_NQR_line_MHz": 10.5}}}, "ground_state": {"method": "r²SCAN", "program": "dft", "energy_above_hull_meV_per_atom": 60, "magnetic_order": "none"}, "notes_on_the_results": {"notes": ["By Löwdin's projections in the DFT code, Pt's d orbitals hold 9.26 electrons, and dxy + dx²−y² − (dxz + dyz)/2 − dz² is −0.06, with z along the axis of Vzz. These counts move charge from anions to cations, so they compare only between sites with like neighbours, and to about 0.03 electron. A positive imbalance makes Vzz more positive, but uneven p orbitals, which aren't counted, often outweigh it.", "The gradient at Pt is what is left of large parts that cancel.", "At Sr1, Sr2, Cu1, Cu2 and Cu3, a coarser mesh of k-points may change the gradient by up to a quarter, or by 0.04 × 10²¹ V/m² where it is small."]}, "run_times": {"this_property": ["r²SCAN single point with electric field gradients (6 atoms, 2,912 k-points): 2.2 min on 4 vCPUs (Intel Xeon).", "r²SCAN single point with electric field gradients on a coarser k-mesh as a check (6 atoms, 1,452 k-points): 1.9 min on 4 vCPUs (Intel Xeon).", "r²SCAN single point (6 atoms, 640 k-points): 27 s on 4 vCPUs (AMD EPYC).", "Together these used 18 vCPU-minutes."]}}